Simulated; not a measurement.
{"formula": "Y4FeAg", "space_group": "C2/c", "property": "magnetic ground state among collinear orders", "method": {"name": "r²SCAN", "program": "dft", "known_error": "On metals of V to Ni other than oxides and halides in our tests, it told rightly whether a magnet has a net moment or is an antiferromagnet in 82 of 96, made strong magnets' net moments 14% too large on average, and gave moments to 13 of 22 that have no magnetic order. Its competing phases and elements may have used any of our builds. Put on one zero, their energies agreed within 0.13 meV per atom in nine of ten, but about one magnetic run in fifty ended in another state."}, "notes": ["The moments are spins alone, and a site's is that within a sphere whose radius is about 0.4 of its atom's shortest bond.", "A label such as Y1 counts that element's sites, in the structure's order.", "r²SCAN puts the magnetic metals Cr, Fe and Co too low in energy beside many of their compounds, so one that has been made can seem unstable, most of all where that element is among its competing phases.", "Plain r²SCAN's moments in the antiferromagnetic metals that we tested were about right where the measured ones are large, but 1 to 2 μB too high where those are about 2 μB or less. Plain r²SCAN also gives moments, small or large, to many metals that have no magnetic order."], "caution": "Some of these results are doubtful; see the notes after them.", "structure": {"cell": {"a": 8.52, "b": 12.562, "c": 6.171, "beta": 105.17}, "sites": [["Y", "8f", 0.1009, 0.1746, 0.0386], ["Y", "8f", 0.2106, 0.421, 0.4093], ["Fe", "4e", 0, 0.0014, 0.25], ["Ag", "4e", 0, 0.6268, 0.25]], "relaxed_in": "r²SCAN", "starting_structure": "a calculated one from the Alexandria database"}, "values": {"magnetic_order": "antiferromagnetic", "kind_of_order_is_decided_in_this_method": true, "net_moment_μB_per_formula_unit": 0.0, "site_moments_μB": {"Y1": [0.22, -0.22], "Y2": [0.3, -0.3], "Fe": [2.35, -2.35]}, "list_of_orders": [{"order": "spins opposed in none of the Fe–Fe pairs at 3.12 Å and half at 7.55 Å", "energy_meV_per_magnetic_atom": -19.4}, {"order": "the ground state's order (spins opposed in none of the Fe–Fe pairs at 3.12 Å and all at 7.55 Å)", "energy_meV_per_magnetic_atom": -18.2}, {"order": "parallel spins on Fe", "energy_meV_per_magnetic_atom": 0}, {"order": "spins opposed in half of the Fe–Fe pairs at 3.12 Å and all at 7.55 Å", "energy_meV_per_magnetic_atom": 54}, {"order": "spins opposed in all of the Fe–Fe pairs at 3.12 Å and none at 7.55 Å", "energy_meV_per_magnetic_atom": 88}]}, "ground_state": {"method": "r²SCAN", "program": "dft", "energy_above_hull_meV_per_atom": 95}, "notes_on_the_results": {"notes": ["By their coarse meshes of k-points, the list's energies can be several meV off.", "Spins are parallel out to 6.17 Å, and opposed in all of the Fe–Fe pairs at 7.59 Å and in all at 7.73 Å. The spins form alternating (010) layers, 6.3 Å apart.", "This is the lowest state found from 15 collinear starts. The list's distances and energies, per Fe, are from rougher runs with fewer k-points, on the structure relaxed from parallel spins. With the two compared states relaxed and with the full k-points, this state lies 25 meV per Fe below the state whose large Fe spins are parallel. The order that is lowest in the list has no final run to set against this one, so the pattern of the opposed spins is in doubt. The list leaves out further states, from +59 up."]}}